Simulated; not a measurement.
{"formula": "La2Pt4Si3Sb", "space_group": "P-4m2", "property": "optical response and colour of a metal", "method": {"name": "r²SCAN", "program": "dft", "known_error": "In our tests on 21 metals, its reflectance near 633 nm missed the measured one by 4 percentage points in the median, but by 19 to 28 in copper, TiN and AuAl₂, and in an earlier test by 38 in VN."}, "notes": ["The spectrum is that of independent particles, without local fields or spin–orbit coupling. The free electrons' damping isn't calculated, but taken as 0.1 eV. The transitions between bands are smeared by 0.1 eV, and their lifetimes, which would smooth peaks and dips, are left out.", "A reflectance is a flat surface's at normal incidence, and the colour is that of its mirror reflection in daylight. They and ε are means over polarisations. The film is free-standing and has that mean ε, and the sunlight is AM1.5G. The sphere is far smaller than the wavelength, and a value for a range is a mean over photon energy.", "r²SCAN misplaces the f levels of La, so the transitions from or to them are unreliable.", "The lowest plasmon is taken as the first energy at which ε₁ rises through zero with an ε₂ under 2, or under 5 if that zero is sharp. The strongest peak of energy loss can lie far higher. Over 8 eV ε₁ often grazes zero, so the plasmon can be many eV wide, and another zero could have counted. Its energy hasn't been tested against measurement."], "values": {"unscreened_plasma_energy_of_free_electrons_eV": 4.4, "least_unscreened_plasma_energy_over_polarisations_eV": 3.01, "polarisation_of_plasmon_and_onset": "across c", "lowest_plasmon_eV": 15.88, "interband_onset_eV": null, "reflectance_percent": {"450 nm": 45, "550 nm": 47, "633 nm": 50, "650 nm": 50}, "permittivity_at_633_nm": {"ε1": -0.37, "ε2": 16}, "interband_ε2": {"0.5 eV": 65, "0.75 eV": 32, "1 eV": 23, "1.25 eV": 19, "1.5 eV": 15, "2 eV": 15, "3 eV": 8.8, "5 eV": 8.6}, "plasmonic_quality_−ε1/ε2_at_633_nm": 0.02, "colour_CIELAB": {"L*": 74, "a*": 2, "b*": 3, "C*": 3}, "sunlight_absorbed_by_an_opaque_piece_percent": 44, "daylight_through_a_10_nm_film_percent": 32, "width_of_hyperbolic_range_eV": 0.0, "absorption_of_a_small_sphere_in_water_um2_per_um3": {"400 to 700 nm": 20, "700 to 1350 nm": 7.7}, "mean_interband_ε2_from_800_to_2500_nm": 27}, "structure": {"cell": {"a": 4.394, "c": 10.077}, "sites": [["La", "2g", 0, 0.5, 0.2428], ["Pt", "1a", 0, 0, 0], ["Pt", "1b", 0.5, 0.5, 0], ["Pt", "2g", 0, 0.5, 0.6382], ["Si", "1c", 0.5, 0.5, 0.5], ["Si", "2g", 0, 0.5, 0.8792], ["Sb", "1d", 0, 0, 0.5]], "relaxed_in": "r²SCAN", "starting_structure": "a calculated one from the Alexandria database"}, "ground_state": {"method": "r²SCAN", "program": "dft", "energy_above_hull_meV_per_atom": 83, "magnetic_order": "none"}, "notes_on_the_results": {"notes": ["The free electrons' plasma energy is 4.40 eV (4.9 across c and 3.0 along c). The plasmon is given for light polarised across c, where the crystal conducts best. That polarisation's ε₁ first rises through zero at 1.69 eV, but with an ε₂ of 14 that is too damped to count as a plasmon. The lowest zero that is sharp, or has little loss, is the plasmon at 15.88 eV.", "For light polarised across c, the ε₂ of the transitions between bands is already over 1 at 0.3 eV, the lowest energy that is looked at, so no onset is given. A clear window, in which it stays under 1 just above the plasmon, is looked for only where the plasmon lies under 5 eV.", "At 633 nm, by axis, ε is −0.76 + 18i across c and 0.42 + 13i along c. Depending on the polarisation, it reflects 53% across c and 46% along c, a contrast of 7 points.", "The absorption of a small sphere of it in water has no strong, clear peak between 0.5 and 5 eV, but rises to 47 μm² per μm³ by 5 eV. The sphere's plasmon needs ε₁ near −3.5 and a small ε₂.", "From 1.94 eV to 3.06 eV, ε₁ is negative for one polarisation and positive for another, and that is the widest of several such stretches. But to count as hyperbolic it has to be larger in size than ε₂ in both, and no such range is 0.05 eV wide. Within that stretch it comes nearest at 2.80 eV, where ε is −1.7 + 10i across c and 1.8 + 10i along c."]}, "run_times": {"this_property": ["r²SCAN single point with independent-particle optics (10 atoms, 294 k-points, 147-point k-mesh for the optics, 164 bands, k·p interpolation between the k-points): 1.8 min on 4 vCPUs (AMD EPYC)."]}}